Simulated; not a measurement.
{"material": "amorphous Zr₇₂Si₂₈ oxide", "family": "optical oxide films and glasses", "design": {"base": "Zr", "second": "Si", "second_percent": 28, "third": null, "third_percent": 0, "fourth": null, "fourth_percent": 0}, "nominal_atomic_percent": {"O": 66.67, "Si": 9.33, "Zr": 24.0}, "method": "The learned potential PET-MAD-S 1.6 cooled 6 melts of about 100 atoms (starting temperature 3600 to 4200 K) at 80 to 93 K/ps, with its pressure corrected to DFT's, to 45% of their starting temperature, and then to 300 K in a few ps. r²SCAN+rVV10 then relaxed each glass's atoms and volume at 0 K. Springs kept the hot anions from pairing. So fast a quench leaves more disorder than a real glass has, and the composition may really crystallise or unmix. VASP then calculated the cells in r²SCAN+rVV10 at one k-point, without spin. A learned potential proposes how the ions follow a strain or a field, and directions in which it slides are pinned. That can leave one cell's modulus a fifth too high. The moduli are Voigt's averages, an upper bound. Neighbours are counted within 1.32 times the cation's usual distance to its three nearest anions, and their means are over the cations. The mean bond length averages each kind of bond's median. The formation energy is from the elements' crystals and molecules, with no correction. The electrons' responses are plain r²SCAN's. The spectrum is of independent electrons on a finer mesh, with the empty bands raised by HSE06's shift. Tauc's line is fitted where α is 30,000 to 200,000 per cm, and no gap is given where it ends well below the cells' lowest transitions. The index is at 633 nm, from ε∞ in a finite field, with that spectrum's dispersion.", "check_against_measurements": {"summary": "Against measurements on dense films and bulk glasses of oxides and oxynitrides, this method's mean error, and its root-mean-square error in a change, were: density 1% low and 5% (45 cases); Young's modulus 18% low and 21% (29 cases); index 1% high and 3% (34 cases); dielectric constant κ 3% low and 37% (76 cases); Tauc gap 13% low and 23% (31 cases, and 1 with no value). Over amorphous materials of all sorts, they were 1% high and 2% for 50 bond lengths, and 1% high and 13% for 53 coordination numbers. No formation energy or thermal conductivity was compared.", "properties": {"density": {"bar": "met", "least_change_taken_as_resolved": "12%"}, "Young's modulus": {"bar": "missed, with an error in a change of 21% (23% among films), against a bar of 11% and 64% for predicting no change", "least_change_taken_as_resolved": "26%"}, "refractive index": {"bar": "missed, with an error in a change of 4.1% among films, against a bar of 3.5% and 19% for predicting no change", "least_change_taken_as_resolved": "7%"}, "dielectric constant κ": {"bar": "missed, with an error in a change of 37% (45% among films), against a bar of 15% and 90% for predicting no change", "least_change_taken_as_resolved": "57%"}, "Tauc gap": {"bar": "missed, with an error in a change of 23%, against a bar of 9% and 39% for predicting no change", "least_change_taken_as_resolved": "26%"}, "mean bond length": {"bar": "missed, with an error in a change of 2.7% among films, against a bar of 2% and 22% for predicting no change", "least_change_taken_as_resolved": "4%"}, "mean coordination number": {"bar": "missed, with an error in a change of 13% (15% among films), against a bar of 10% and 69% for predicting no change", "least_change_taken_as_resolved": "17%"}}}, "known_limit": "In the comparison with measurements, five of nine films with much La or Zr had a calculated κ of 1.6 to 1.8 times the measured one, though two of LaLuO₃ had a third too little. So a rise in κ that comes from adding either may not be real.", "density_g_per_cm3": {"mean": 4.578, "standard_error": 0.085, "cells": 6}, "youngs_modulus_gpa": {"mean": 124.448, "standard_error": 5.988, "cells": 5}, "refractive_index": {"mean": 1.985, "standard_error": 0.023, "cells": 4}, "static_dielectric_constant": {"mean": 16.012, "standard_error": 1.006, "cells": 4}, "tauc_gap_ev": {"mean": 5.25, "standard_error": 0.044, "cells": 4}, "mean_coordination": {"mean": 5.78, "standard_error": 0.056, "cells": 6}, "mean_bond_length_angstrom": {"mean": 2.041, "standard_error": 0.004, "cells": 6}, "formation_energy_ev_per_atom": {"mean": -3.437, "standard_error": 0.009, "cells": 6}, "neighbours": {"O": {"Si": {"number": 0.565, "median_distance_angstrom": 1.633}, "Zr": {"number": 2.325, "median_distance_angstrom": 2.14}}, "Si": {"O": {"number": 4.036, "median_distance_angstrom": 1.633}}, "Zr": {"O": {"number": 6.458, "median_distance_angstrom": 2.14}}}, "spectrum": {"note": "Near and below the gap it includes the defect states that so fast a quench leaves.", "photon_energy_ev": [4.2, 4.7, 5.2, 5.7, 6.2, 6.7, 7.2, 7.7, 8.2], "epsilon_2": [0.0, 0.001, 0.032, 0.3, 1.173, 2.661, 3.879, 4.387, 4.398]}, "notes_on_the_results": {"remarks": ["Cell 2 gave no elastic constants. They came out unstable, which this method's noise can cause.", "HSE06's highest filled and lowest empty levels at Γ, which may be a defect's, lie 4.98, 4.79, 4.87, 4.68 eV apart in the cells. It puts the six levels on each side of the gap 1.15 eV further apart, on average, than r²SCAN does.", "Tauc's line is fitted to the cells' mean r²SCAN spectrum of independent electrons, raised by that much, where α is 30,000 to 200,000 cm⁻¹. α first reaches 10,000 cm⁻¹ at 5.40 eV and 100,000 cm⁻¹ at 6.05 eV.", "The cells' own indices are 2.012, 1.922, 1.978, 2.026, and those cells' mean density is 4.511 g/cm³."]}, "run_times": ["melt and quench on the learned potential PET-MAD-S 1.6, 6 runs (99 to 102 atoms): 7,022 to 9,393 s each on 4 vCPUs (AMD EPYC).", "r²SCAN+rVV10 relaxation in VASP, 6 runs (99 to 102 atoms): 268 to 1,523 s each on 16 vCPUs (AMD EPYC, Intel Xeon).", "r²SCAN response to a field in VASP, 4 runs (99 to 102 atoms): 900 to 1,843 s each on 16 vCPUs (AMD EPYC, Intel Xeon).", "r²SCAN+rVV10 force constants in VASP, 4 runs (99 to 102 atoms): 480 to 949 s each on 16 vCPUs (AMD EPYC, Intel Xeon).", "r²SCAN+rVV10 elastic constants in VASP, 5 runs (99 to 102 atoms): 573 to 1,002 s each on 16 vCPUs (AMD EPYC, Intel Xeon).", "HSE06 levels in VASP, 4 runs (99 to 102 atoms): 147 to 242 s each on 16 vCPUs (Intel Xeon).", "r²SCAN optical spectrum in VASP, 4 runs (99 to 102 atoms): 529 to 1,026 s each on 16 vCPUs (AMD EPYC, Intel Xeon).", "r²SCAN+rVV10 elastic constants in VASP, with no result: 1,615 s on 16 vCPUs (AMD EPYC).", "r²SCAN response to a field in VASP (again, by damped steps, as the Born charges had missed their sum rule) (99 atoms): 1,563 s on 16 vCPUs (Intel Xeon)."]}